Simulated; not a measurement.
{"formula": "LaPtAl2Ge", "space_group": "I4mm", "property": "plasma frequency and Fermi velocity", "method": {"name": "r²SCAN", "program": "The DFT code and BoltzTraP2 26.3.1", "known_error": "In our tests on 28 metals, its plasma frequencies missed the measured ones by 13% in the median and were mostly too high, most of all in the magnets Fe and FeSn, at 1.7 and 2.6 times the measured."}, "notes": ["BoltzTraP2 interpolated the bands from 180 irreducible k-points. The sums over the Fermi surface are at 300 K, without spin–orbit coupling. The plasma frequency is Drude's, unscreened. All electrons are taken to have one mean free path λ, which isn't calculated. Correlations that make electrons heavier are left out."], "values": {"plasma_frequency_eV": 3.77, "rms_fermi_velocity_1e5_m_per_s": 6.6, "resistivity_times_mean_free_path_1e-16_ohm_m2": 23.8, "lowest_plasma_frequency_eV": 3.54, "highest_plasma_frequency_eV": 3.88, "resistivity_times_mean_free_path_along_best_axis_1e-16_ohm_m2": 23.6, "resistivity_times_mean_free_path_along_worst_axis_1e-16_ohm_m2": 24.2}, "structure": {"cell": {"a": 4.304, "c": 10.809}, "sites": [["La", "2a", 0, 0, 0], ["Pt", "2a", 0, 0, 0.3476], ["Al", "4b", 0, 0.5, 0.2389], ["Ge", "2a", 0, 0, 0.579]], "relaxed_in": "r²SCAN", "starting_structure": "a calculated one from the Open Quantum Materials Database"}, "ground_state": {"method": "r²SCAN", "program": "dft", "energy_above_hull_meV_per_atom": 0, "magnetic_order": "none"}, "notes_on_the_results": {"notes": ["The plasma frequency is 3.88 eV in the ab plane and 3.54 along c, with a root mean square of 3.77. On their own k-mesh, these sums have 0.25 states per eV and atom at the Fermi level.", "The resistivity times λ is 23.6 × 10⁻¹⁶ Ω m² in the ab plane and 24.2 along c, with a harmonic mean of 23.8."]}, "run_times": {"this_property": ["r²SCAN single point with band energies, 3 runs (5 atoms, 512 k-points): from 14 s (bands at 89 k-points) to 21 s (bands at 320 k-points) on 4 vCPUs (AMD EPYC), summing to 56 s.", "BoltzTraP2, band interpolation and Boltzmann transport, 2 runs (5 atoms, 4 bands): 6 s (89 irreducible k-points) and 8 s (180 irreducible k-points) on 4 vCPUs (AMD EPYC).", "Together these used 4.7 vCPU-minutes."]}}